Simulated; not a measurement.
{"formula": "Sn2TeS3", "space_group": "C2/m", "property": "point defect", "of": {"defect": "F on S's site", "site": ["S", "8j", 0.2196, 0.2469, 0.6673]}, "method": {"name": "HSE06 supercell at one k-point, with the atoms held where r²SCAN+rVV10 left them after a search in PBEsol, and corrected for its size", "program": "VASP 6.6.1, with our DFT code for the band gap and the permittivities, and pydefect 0.10.1 for the correction"}, "notes": ["Charges from +1 to −1 were calculated, in a supercell of 48 atoms whose images lie 11.8 Å apart. There, at one mean-value k-point, away from Γ, VASP relaxed 13 defect structures with PBEsol, and then, with r²SCAN+rVV10, the best at each charge that the defect held. A relaxation stops, often at its first step in the second functional, once it is predicted to gain under 4 meV more in the first or 8 meV in the second, and that gain is counted. One that runs out of steps may have up to 50 meV left. The size correction (after Kumagai and Oba) uses a static permittivity of 8 to 20 by axis. Of three sites it is on the one that is lowest at a charge of +1, by 0.00 and 0.05 eV in PBEsol. Its other charges were started only there, and on another site its levels may differ.", "Only the nearest neighbours are listed, so longer bonds may be left out.", "The remaining notes are on the crystal's structure and ground state.", "Without spin–orbit coupling, a narrow gap in r²SCAN+rVV10 of a compound of Sb, Te, Hg or Tl can be too wide as well as too narrow."], "caution": "Some of these results are doubtful; see the notes after them.", "values": {"host_band_gap_eV": 1.06, "stable_charges": [1, 0], "further_charges_may_be_stable": true, "transition_levels": [{"charges": "+1/0", "above_valence_band_eV": null, "below_conduction_band_eV": null}]}, "structure": {"cell": {"a": 12.514, "b": 7.539, "c": 9.026, "beta": 133.59}, "sites": [["Sn", "4g", 0, 0.2456, 0], ["Sn", "4i", 0.2509, 0, 0.4963], ["Te", "4i", 0.4339, 0, 0.1658], ["S", "4i", 0.0287, 0, 0.8306], ["S", "8j", 0.2196, 0.2469, 0.6673]], "relaxed_in": "r²SCAN+rVV10", "starting_structure": "a calculated one from the Open Quantum Materials Database"}, "ground_state": {"method": "r²SCAN+rVV10", "program": "our DFT code", "energy_above_hull_meV_per_atom": 40, "magnetic_order": "none"}, "notes_on_the_results": {"notes": ["VASP then ran HSE06 on two of the defect's structures and on the perfect cell, with the atoms held. Those are the states that were stable in r²SCAN or might become so, and the hybrid hasn't tested any other charge. The valence-band top is the perfect cell's highest level, moved by r²SCAN's step from its k-point to the true top, and the gap of 1.1 eV is HSE06's by our DFT code. These values leave out spin–orbit coupling, which hardly changes the ground state's gap.", "As the Fermi level rises through the gap, the defect's charge goes from +1 to 0. (+1/0) isn't settled: at a charge of 0, not every starting structure settled in the search for a distortion that traps its electron. It isn't known whether the defect can turn negative.", "Counting from the valence-band top, the study from r²SCAN+rVV10's energies, in the same gap, has (+1/0) not settled.", "At a charge of +1, it has 2 Sn at 2.22 to 2.25 Å, where S had 3 Sn at 2.60 Å (of which 1 Sn is now 3.09 Å away), and lies 0.7 Å off the site.", "In HSE06 some of the charge is in a band at a charge of 0, so that state is left out.", "At a charge of −1 the extra electrons spread widely from each of the search's usual starting structures that settled in PBEsol, whose conduction band lies too low. So four distorted starting structures were relaxed again at a k-point where that band lies 0.64 eV higher. None gave a settled structure with those electrons localised in the gap. A DX centre isn't ruled out.", "These further numbers aren't settled. A state at a charge of 0 isn't counted, since some of the charge is in a band. If it is counted, then by HSE06's own states, at +1 and 0, (+1/0) lies 0.20 eV below the conduction-band bottom. The energy of so spread an electron depends on the cell. At its one k-point, the perfect crystal's lowest empty level lies 0.05 eV above the conduction-band bottom, and the electron gains up to 0.11 eV by exchange with itself.", "The remaining notes are on the crystal's structure and ground state.", "The crystal's relaxation moved far from the starting structure.", "The crystal's relaxation began in space group P-1 with 12 atoms in the primitive cell, and ended within 0.03 Å of the higher symmetry of space group C2/m."], "on_the_method": {"known_error": "Twenty donors' levels were 0.13 eV from measured ones on average, but the eight deeper than 0.1 eV were 0.3 off and the worst 1.2."}}, "run_times": {"this_property": ["Our DFT code, r²SCAN single point (12 atoms, 36 k-points): 10 s on 4 vCPUs (AMD EPYC).", "Our DFT code, r²SCAN single point (12 atoms, 5×5×5 k-mesh): 8 s on 16 vCPUs (AMD EPYC).", "Our DFT code, r²SCAN single point with band energies, 2 runs (12 atoms, 80 k-points): 12 s (bands at 53 k-points) and 18 s (bands at 247 k-points) on 16 vCPUs (AMD EPYC).", "Our DFT code, r²SCAN single point with band energies (12 atoms, 4×4×4 k-mesh, bands at 4 k-points): 14 s on 4 vCPUs (AMD EPYC).", "Our DFT code, HSE06 single point with band energies (12 atoms, 4×4×4 k-mesh, bands at 4 k-points): 2.6 min on 32 vCPUs (Intel Xeon).", "Our DFT code, r²SCAN DFPT Γ-point phonons, permittivity and Born charges with their ground state (12 atoms, 80 k-points, further k-points of its own for the field's response): 73 s on 16 vCPUs (AMD EPYC).", "pydefect, finite-size charge corrections, 13 runs: 2 to 3 s each on 4 vCPUs, summing to 27 s.", "Its runs, timed or not, include those on the perfect crystal, and the semilocal search for the defect's structures."]}}